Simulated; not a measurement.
{"material": "GaN with Zn on 4.17% of the cation sites and Zr on 4.17% of the cation sites, stress-free", "series": ["Wurtzites with 2 Zn on cation sites and 2 Zr on cation sites, in a cell of 48 formula units, stress-free: the host changes", "GaN with 2 X on cation sites and 2 Zr on cation sites, in a cell of 48 formula units, stress-free: the element X changes", "GaN with 2 Zn on cation sites and 2 X on cation sites, in a cell of 48 formula units, stress-free: the element X changes", "GaN with n Zn on cation sites and n Zr on cation sites, in a cell of 48 formula units, stress-free: the number n changes"], "method": "Plane-wave PAW DFT in our DFT code, with static nuclei, in a neutral periodic cell of 48 formula units, Ga44Zn2Zr2N48. Structures were searched with the learned potential PET-MAD, which also proposed the steps, and relaxed on r²SCAN+rVV10's forces at the k-point (¼, ¼, ¼). Values in r²SCAN, PBEsol and LDA are each relaxed again in that functional, on its own lattice, and HSE06's are single points on the r²SCAN+rVV10 structures. Energies, gaps and charges are taken on four k-points that include Γ, after a search for lower electronic states, which also tries spin in the main method, and in the others if the gap is narrow. A gap is between the last filled and the first empty level there, a defect's included. The smooth cutoff is centred at 570 eV, or 510 eV in HSE06. The cell's size and c/a are free, and it keeps its hexagonal shape. The cations are in one fixed quasi-random arrangement. Coordinations are Hoppe's effective ones, with their weighted bond lengths. The dopants' and vacancies' sites aren't searched again in the reversed state, so it can differ in energy. Uniform reversal is a climbing elastic band on which the columns of atoms along c are held in step. The atoms are otherwise free. A barrier is its top over the starting state. That top wasn't tested for a second unstable direction, so a lower way may lie beside it. The polarisation is half the charge that a reversal moves along c, by Berry phases. Those phases, and the images' and the reversed state's energies, are at (¼, ¼, ¼). The steepest slope is the field along c at which the band's own path would run downhill throughout. Nothing is relaxed in a field, so it only estimates the intrinsic coercive field. Real films switch by nuclei and moving walls, at lower fields. The free path holds no atoms, and its barrier depends on the cell's size. It was searched with PET-MAD, on which its way between the saddles rests. The other methods have only the saddle that is highest in the main one.", "known_errors": ["The checks against measurements give mean differences, for r²SCAN+rVV10 unless another method is named. Our marks were set beforehand. A value's is in brackets, and changes between compositions or stresses have to be within 50% of their size, with 80% going the right way.", "The polarisation, against the remanent one of AlScN, AlBN, AlYN, AlGdN, GaScN and ZnMgO films: 7% off on 15 values (mark 10%); the changes are 37% off; 6 of 6 go the right way. This met our marks.", "The steepest slope of a uniform reversal's energy against its polarisation, in stress-free cells, against alloy films' coercive fields: 4.0 times as large on 9 values (mark 50%). This missed our marks. In clamped AlScN it's 6 times. Films switch by nuclei and moving walls.", "That slope's relative changes, against those of coercive fields: the changes are 39% off; 12 of 14 go the right way. This met our marks.", "Barriers have no measured values. Other dopants weren't checked, nor the effects of vacancies.", "VASP's r²SCAN+rVV10 differs by 1% on 6 barriers (of 228 meV per formula unit on average).", "In undoped crystals, on 24 barriers (of 409 meV per formula unit on average), the differences from the RPA are 3% for r²SCAN+rVV10, 4% for r²SCAN, 8% for PBEsol, 4% for LDA and 2% for HSE06.", "The free path is searched twice, the second time harder, and the lower sound one is kept. ", "Our DFT code warns that the Berry phases' mesh is coarse, but 2×2×4 k-points changed 7 polarisations by 0.2% at most.", "Another quasi-random arrangement of the dopants changed 12 uniform barriers by 4% on average, and 19 meV per formula unit at most."], "starting_state": {"r²SCAN+rVV10": {"a_A": 3.198, "c_A": 5.189, "c_over_a": 1.623, "mean_u": 0.3776, "least_and_most_buckling_of_a_column_A": [0.56, 0.66], "volume_per_cation_site_A3": 22.99, "by_element": {"Ga": {"coordination": 4.0, "bond_A": 1.946, "bader_charge_e": 1.66}, "Zn": {"coordination": 4.0, "bond_A": 2.025, "bader_charge_e": 1.11}, "Zr": {"coordination": 4.0, "bond_A": 2.056, "bader_charge_e": 2.31}, "N": {"coordination": 4.0, "bond_A": 1.953, "bader_charge_e": -1.67}}}, "gap_eV": {"r²SCAN+rVV10": 2.21, "HSE06": 3.12}}, "uniform_reversal": {"by the layered hexagonal structure": {"motion": "Each buckled layer flattens, and buckles the other way.", "barrier_meV_per_formula_unit": {"r²SCAN+rVV10": 427.0, "r²SCAN": 432.9, "PBEsol": 405.5, "LDA": 421.5, "HSE06": 426.9}, "polarisation_uC_per_cm2": {"r²SCAN+rVV10": 131.4, "r²SCAN": 130.8, "PBEsol": 131.2, "LDA": 133.8}, "steepest_slope_as_a_field_there_and_back_MV_per_cm": {"r²SCAN+rVV10": [35.9, 35.3], "r²SCAN": [34.6, 34.1], "PBEsol": [34.3, 33.6], "LDA": [35.9, 35.2]}, "reversed_state's_energy_meV_per_formula_unit": {"r²SCAN+rVV10": 1.1, "r²SCAN": 1.1, "PBEsol": 1.0, "LDA": 1.0}, "r²SCAN+rVV10": {"anions'_mean_travel_against_the_cations_A": 1.269, "effective_charge_of_an_anion_over_that_travel_e": -2.97, "images": {"charge_switched_uC_per_cm2": [0.0, 6.8, 17.8, 36.0, 61.9, 94.7, 131.3, 167.9, 200.8, 226.7, 245.0, 256.0, 262.9], "energy_meV_per_formula_unit": [0.0, 21.4, 78.4, 165.5, 277.4, 383.7, 427.5, 383.4, 276.7, 164.2, 77.1, 21.6, 1.1], "largest_force_left_eV_per_A": 0.07}}, "top": {"r²SCAN+rVV10": {"a_A": 3.323, "c_A": 4.712, "c_over_a": 1.418, "mean_u": 0.4996, "least_and_most_buckling_of_a_column_A": [0.0, 0.01], "volume_per_cation_site_A3": 22.53, "by_element": {"Ga": {"coordination": 3.5, "bond_A": 1.941, "bader_charge_e": 1.7}, "Zn": {"coordination": 3.4, "bond_A": 2.002, "bader_charge_e": 1.14}, "Zr": {"coordination": 4.3, "bond_A": 2.086, "bader_charge_e": 2.33}, "N": {"coordination": 3.5, "bond_A": 1.948, "bader_charge_e": -1.7}}}, "gap_eV": {"r²SCAN+rVV10": 1.83, "HSE06": 2.65}}}}, "lowest_free_path_found": {"search": "PET-MAD relaxed 10 paths, towards 1 reversed state. The one that was kept, by its r²SCAN+rVV10 top, began as the route by the layered hexagonal structure, taken by single columns. It has 20 high summits in PET-MAD, of which r²SCAN+rVV10 refined 1.", "barrier_meV_per_formula_unit": {"r²SCAN+rVV10": 116.3, "r²SCAN": 109.8, "PBEsol": 109.1, "LDA": 116.9, "HSE06": 106.0}, "r²SCAN+rVV10": {"barrier_eV_per_cell": 5.58, "barrier_over_the_lowest_uniform_one": 0.27, "columns_at_the_top": {"under a fifth of the way": 7, "on their way": 1, "over four fifths of the way": 16}}, "top": {"r²SCAN+rVV10": {"a_A": 3.213, "c_A": 5.274, "c_over_a": 1.642, "mean_u": 0.5444, "least_and_most_buckling_of_a_column_A": [-0.68, 0.7], "volume_per_cation_site_A3": 23.57, "by_element": {"Ga": {"coordination": 3.9, "bond_A": 1.942, "bader_charge_e": 1.67}, "Zn": {"coordination": 3.9, "bond_A": 2.025, "bader_charge_e": 1.11}, "Zr": {"coordination": 4.0, "bond_A": 2.054, "bader_charge_e": 2.31}, "N": {"coordination": 3.9, "bond_A": 1.949, "bader_charge_e": -1.67}}}, "gap_eV": {"r²SCAN+rVV10": 2.06, "HSE06": 2.94}}}, "changes": {"from": "GaN, stress-free", "the barrier to uniform reversal by the layered hexagonal structure, in meV per formula unit": {"r²SCAN+rVV10": -63.2, "r²SCAN": -62.5, "PBEsol": -62.6, "LDA": -65.5, "HSE06": -62.8, "methods_agree_on_the_sign": "yes"}, "the barrier on the lowest free path found, in meV per formula unit": {"r²SCAN+rVV10": -9.9, "r²SCAN": -10.2, "PBEsol": -9.4, "LDA": -9.7, "HSE06": -10.4, "methods_agree_on_the_sign": "yes"}, "the polarisation that reverses by the layered hexagonal structure, in μC/cm²": {"r²SCAN+rVV10": -2.8, "r²SCAN": -2.7, "PBEsol": -2.5, "LDA": -2.8, "methods_agree_on_the_sign": "yes"}}, "r²SCAN+rVV10_structure_at_the_top_by_the_layered_hexagonal_structure": {"cell_A": [[9.969, 0.0, 0.0], [0.0, 11.511, 0.0], [0.0, 0.0, 9.424]], "fractional_positions": {"Ga": "0.0020 0.9999 0.9696; 0.1685 0.2480 0.9690; 0.0011 0.1670 0.2176; 0.1653 0.4161 0.2104; 0.9986 0.0002 0.4692; 0.1631 0.2477 0.4698; 0.9999 0.1667 0.7213; 0.1639 0.4152 0.7283; 0.9984 0.5005 0.9697; 0.1648 0.7531 0.9683; 0.0039 0.6666 0.2186; 0.1676 0.9185 0.2255; 0.9952 0.4990 0.4692; 0.1639 0.7538 0.4703; 0.0017 0.6656 0.7203; 0.1671 0.9186 0.7131; 0.3325 0.0010 0.9691; 0.4985 0.2479 0.9608; 0.3331 0.1665 0.2264; 0.5009 0.4100 0.2136; 0.5034 0.2468 0.4777; 0.3326 0.1645 0.7124; 0.3350 0.4994 0.9653; 0.4993 0.7540 0.9613; 0.3294 0.6685 0.2112; 0.4957 0.9218 0.2258; 0.5008 0.7553 0.4779; 0.3308 0.6691 0.7270; 0.4989 0.9206 0.7137; 0.6656 0.9992 0.9704; 0.8330 0.2481 0.9695; 0.6655 0.1657 0.2180; 0.8341 0.4120 0.2166; 0.6694 0.9995 0.4688; 0.8333 0.2484 0.4694; 0.6676 0.1646 0.7210; 0.8359 0.4148 0.7225; 0.6659 0.4976 0.9539; 0.8358 0.7520 0.9615; 0.8365 0.9205 0.2180; 0.6702 0.4968 0.4855; 0.8360 0.7512 0.4776; 0.6678 0.6682 0.7201; 0.8344 0.9191 0.7211", "Zn": "0.3324 0.0017 0.4696; 0.4999 0.4136 0.7262", "Zr": "0.3339 0.4994 0.4740; 0.6667 0.6656 0.2192", "N": "0.0014 0.0022 0.2179; 0.1664 0.2508 0.2182; 0.9982 0.1653 0.4704; 0.1558 0.4130 0.4674; 0.0003 0.0007 0.7207; 0.1658 0.2503 0.7203; 0.0004 0.1668 0.9682; 0.1673 0.4173 0.9710; 0.9986 0.5001 0.2153; 0.1662 0.7507 0.2190; 0.9998 0.6648 0.4717; 0.1610 0.9167 0.4676; 0.0001 0.4996 0.7233; 0.1656 0.7516 0.7194; 0.9999 0.6669 0.9668; 0.1653 0.9163 0.9709; 0.3314 0.0021 0.2054; 0.4994 0.2458 0.2196; 0.3323 0.1731 0.4715; 0.5105 0.4122 0.4588; 0.3320 0.9991 0.7331; 0.5011 0.2439 0.7186; 0.3330 0.1681 0.9671; 0.4995 0.4163 0.9796; 0.3329 0.5010 0.2239; 0.4905 0.7552 0.2191; 0.3336 0.6766 0.4706; 0.5053 0.9179 0.4711; 0.3277 0.5025 0.7143; 0.5007 0.7503 0.7197; 0.3332 0.6668 0.9672; 0.5007 0.9169 0.9681; 0.6670 0.9986 0.2178; 0.8341 0.2474 0.2182; 0.6693 0.1645 0.4682; 0.8334 0.4147 0.4704; 0.6681 0.9990 0.7212; 0.8331 0.2493 0.7205; 0.6665 0.1661 0.9705; 0.8327 0.4155 0.9685; 0.6681 0.4910 0.2181; 0.8433 0.7547 0.2197; 0.6672 0.6657 0.4657; 0.8341 0.9158 0.4695; 0.6720 0.5032 0.7212; 0.8341 0.7509 0.7191; 0.6669 0.6670 0.9732; 0.8339 0.9171 0.9693"}}, "run_times": ["one route's r²SCAN+rVV10 relaxations and elastic bands in our DFT code, with starts and steps from PET-MAD (96 atoms): 832 s on 8 vCPUs (AMD EPYC).", "a search for paths with PET-MAD, and its r²SCAN+rVV10 saddles in our DFT code, 2 runs (96 atoms): 2,400 to 5,684 s each on 16 vCPUs (AMD EPYC).", "r²SCAN+rVV10 single points in our DFT code, with a search for lower electronic states and Bader charges (96 atoms): 464 s on 16 vCPUs (AMD EPYC).", "the phases, bands and saddle relaxed again in r²SCAN, in our DFT code, with steps from PET-MAD (96 atoms): 618 s on 8 vCPUs (Intel Xeon).", "r²SCAN single points in our DFT code, with a search for lower electronic states (96 atoms): 205 s on 16 vCPUs (AMD EPYC).", "the phases, bands and saddle relaxed again in PBEsol, in our DFT code, with steps from PET-MAD (96 atoms): 499 s on 8 vCPUs (AMD EPYC).", "PBEsol single points in our DFT code, with a search for lower electronic states (96 atoms): 118 s on 16 vCPUs (AMD EPYC).", "the phases, bands and saddle relaxed again in LDA, in our DFT code, with steps from PET-MAD (96 atoms): 416 s on 8 vCPUs (AMD EPYC).", "LDA single points in our DFT code, with a search for lower electronic states (96 atoms): 96 s on 16 vCPUs (AMD EPYC).", "HSE06 single points in our DFT code, with a search for lower electronic states (96 atoms): 63 s on one H200.", "r²SCAN+rVV10 single points in our DFT code, with a search for lower electronic states and Berry phases (96 atoms): 477 s on 16 vCPUs (Intel Xeon).", "r²SCAN single points in our DFT code, with a search for lower electronic states and Berry phases (96 atoms): 394 s on 16 vCPUs (AMD EPYC).", "PBEsol single points in our DFT code, with a search for lower electronic states and Berry phases (96 atoms): 138 s on 16 vCPUs (AMD EPYC).", "LDA single points in our DFT code, with a search for lower electronic states and Berry phases (96 atoms): 64 s on 16 vCPUs (AMD EPYC)."]}